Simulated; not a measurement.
{"material": "amorphous SiO₂/largely crystalline HfO₂ with an oxide layer of 50% Dy and 50% Mg", "family": "dipole layers between amorphous silica and largely crystalline hafnia", "design": {"dopant": "Mg", "codopant": "Dy", "share": 50}, "added_cations_1e14_per_cm2": {"Dy": 3.63, "Mg": 3.63}, "method": "Learned potentials made this structure. NEP89 quenched the two films, and PET-MAD relaxed them, and then, with every mass set to 25 u, melted the middle of the stack at 5000 K, held it at 3200 K for 4.5 ps, cooled it to 1400 K in 9 ps and then to 100 K, and relaxed it. r²SCAN in our DFT code at 500 eV (PAW, Γ point, dipole correction) then relaxed it for up to 12 steps, towards 0.12 eV/Å. Atoms tagged 0 stayed where the potentials put them, and those tagged 2 moved as one body. The undoped stacks' and crystalline oxides' values were calculated beforehand in our DFT code, with the same PAW files. A threshold shift is the vacuum step of a blank, which is the same stack with a layer of HfO₂, less this stack's. The learned potential is poor for open 4f shells, so it melted Y in place of Dy, and only the DFT relaxation tells the two apart. There Dy is trivalent, with its 4f electrons held in the core, so their levels are left out of the gap.", "check_against_measurements": "This method missed its check: for six elements, differences between mean shifts were 0.32 V off, where 0.25 was allowed and predicting no change gives 0.44. That supports a large change's direction, and not its size. The other quantities are unchecked. Measured with Dy alone, in other stacks: about −0.25 V from a 1 nm cap, of which an unknown share reached the interface (Van Elshocht et al., Journal of Vacuum Science and Technology B 27, 209, 2009).", "limits": "There is no silicon channel, gate metal or fixed charge, and the layer was put at the interface by hand. The potentials have no explicit long-range electrostatics. PET-MAD's energies favour large dipoles more than r²SCAN's do, so it probably exaggerates differences between layers. The slab's free faces can set its gap. The melt's height is fixed by an assumed volume for each oxide, which the added thickness mostly repeats.", "note": "This is one small glass. Its step scatters from glass to glass by 0.6 to 1.2 V, depending on the layer, so only the mean of many is a prediction. A state's shares are as our DFT code divides it among the atoms, and another division would give other shares.", "caution": "Some of these results are doubtful; see the notes after them.", "zero_of_the_shifts": "The blank only adds HfO₂ to HfO₂, which should shift nothing, yet its vacuum step lies 0.26 ± 0.05 V from that of the stack with no layer, for an unknown cause. So the zero of these shifts is unsure by about that much, and those from the blank were mostly more negative than the measured ones.", "threshold_shift_of_all_cells_V": {"mean": -0.388, "standard_error": 0.078, "cells": 128, "mean_from_the_stack_with_no_layer": -0.124}, "r2SCAN": {"vacuum_step_hafnia_less_silica_eV": -0.418, "slab_gap_eV": 4.052, "highest_filled_state_shares": {"O": 0.95, "Si": 0.0, "Hf": 0.05, "Dy": 0.0, "Mg": 0.0}, "lowest_empty_state_shares": {"O": 0.58, "Si": 0.09, "Hf": 0.19, "Dy": 0.07, "Mg": 0.07}, "threshold_shift_V": -0.684, "largest_force_left_eV_per_angstrom": 0.116, "dopants": {"Dy": {"effective_coordination_number": 5.11, "oxygen_bond_angstrom": 2.272, "share_of_its_oxygens_on_Si": 0.53, "share_of_its_oxygens_on_Hf": 0.53}, "Mg": {"effective_coordination_number": 4.61, "oxygen_bond_angstrom": 2.079, "share_of_its_oxygens_on_Si": 0.5, "share_of_its_oxygens_on_Hf": 0.5}}, "Si_O_Si_bridges": 39, "oxygens_on_one_Si": 18, "O_O_bonds": 0}, "structure_from_the_learned_potentials": {"cell_angstrom": [10.5, 10.5, 29.0], "elements": "O Si O Si O O Si Si O Si O Si O O O O Si O O O O Si Si O O O Si O O O O O Si O O O O Si O O O O Si O O Si Si Si O O O Si O O Si O O O O O O Si Si O O O O O Si Si Si Si O O O O O Hf O Hf O Hf O O O O Hf O O O Hf O O O Hf Hf O O O O O Hf O O O Hf O O O O O Hf Hf Hf Hf Hf Hf O O Hf O O O O Hf Hf O Hf O O Hf O Hf O O O O Hf Hf Hf O O O O Dy Dy O Mg Dy Mg O O O O Mg Dy O Mg O O O O", "tags": "110001111000001110101000011001101010100010010100000011001001111111111100121211121111221212211211111221221222122112122122212212122222111122121211111111111111111111", "positions_angstrom": [[1.1, 8.252, 16.171], [6.466, 3.688, 10.923], [5.775, 4.204, 5.715], [0.482, 7.724, 6.358], [7.397, 4.171, 7.725], [2.542, 3.616, 10.104], [0.734, 9.874, 16.118], [6.132, 8.435, 11.252], [5.754, 2.986, 12.231], [7.151, 4.893, 6.278], [1.87, 5.605, 8.594], [2.647, 4.184, 8.604], [4.549, 8.046, 6.616], [10.038, 4.964, 7.59], [6.814, 2.591, 9.781], [5.301, 4.682, 10.343], [5.042, 6.248, 10.071], [0.224, 9.252, 5.814], [7.361, 7.947, 10.202], [6.677, 8.81, 7.729], [7.963, 1.457, 12.076], [1.114, 0.074, 6.266], [10.056, 5.0, 5.958], [2.691, 8.866, 8.519], [0.391, 0.531, 7.635], [0.01, 3.796, 11.224], [1.585, 3.388, 11.44], [0.072, 7.45, 7.934], [1.223, 1.496, 5.485], [9.956, 5.957, 9.98], [9.836, 6.887, 14.814], [8.544, 4.627, 5.454], [3.31, 8.569, 10.05], [0.797, 4.043, 5.478], [9.871, 4.271, 14.341], [3.434, 2.932, 5.769], [7.334, 10.365, 10.144], [5.918, 7.465, 7.247], [4.088, 4.281, 7.868], [10.306, 6.548, 5.476], [1.991, 0.002, 15.205], [8.363, 1.619, 7.82], [0.286, 5.98, 8.614], [1.773, 1.829, 11.859], [2.669, 10.062, 6.32], [7.564, 8.664, 17.524], [9.507, 0.617, 8.442], [7.537, 9.067, 9.075], [5.611, 6.534, 8.539], [2.092, 7.518, 6.306], [8.942, 9.605, 8.547], [4.738, 3.371, 6.672], [7.888, 4.466, 11.128], [9.79, 0.972, 10.04], [7.131, 2.637, 8.209], [1.788, 3.089, 7.732], [9.421, 6.012, 12.456], [5.706, 2.26, 7.442], [6.842, 6.506, 6.31], [9.754, 10.009, 15.421], [4.409, 1.127, 13.893], [8.597, 0.361, 11.114], [0.992, 7.082, 15.054], [6.536, 9.272, 12.567], [5.627, 6.898, 11.478], [1.592, 7.614, 13.64], [4.862, 9.109, 10.379], [3.529, 6.922, 10.134], [9.118, 5.619, 14.004], [9.424, 5.007, 11.182], [1.808, 2.898, 6.094], [3.081, 8.616, 6.954], [9.128, 5.321, 19.946], [2.082, 8.993, 23.542], [5.05, 2.908, 16.231], [5.583, 8.991, 23.538], [5.64, 5.486, 19.793], [0.179, 4.173, 19.295], [7.325, 0.09, 14.68], [3.834, 2.593, 23.104], [1.926, 5.286, 19.931], [3.563, 2.222, 19.605], [4.163, 7.579, 14.229], [6.193, 8.106, 18.28], [3.836, 4.063, 21.713], [7.335, 4.062, 21.722], [5.912, 3.826, 18.0], [2.092, 6.55, 23.486], [5.288, 5.415, 16.424], [0.332, 4.066, 21.726], [7.332, 2.589, 23.109], [9.046, 0.1, 19.923], [2.281, 0.145, 19.903], [9.082, 6.549, 23.494], [3.695, 5.947, 19.359], [0.349, 0.934, 19.353], [7.254, 2.249, 17.613], [3.601, 7.44, 18.144], [0.368, 4.61, 17.425], [2.086, 3.742, 23.534], [7.337, 1.336, 21.522], [6.454, 1.243, 13.33], [3.841, 6.591, 21.528], [0.325, 1.34, 21.528], [9.561, 2.505, 19.172], [5.586, 5.18, 22.01], [0.33, 9.311, 21.728], [7.336, 6.589, 21.531], [7.529, 5.638, 14.284], [3.831, 9.311, 21.721], [9.081, 3.74, 23.542], [6.1, 4.336, 14.89], [0.562, 3.637, 15.775], [3.834, 7.842, 23.115], [3.716, 1.205, 15.929], [0.332, 7.844, 23.122], [9.083, 5.181, 22.018], [5.69, 0.004, 19.833], [5.584, 1.297, 23.474], [7.333, 7.841, 23.118], [3.832, 1.336, 21.522], [7.434, 5.068, 17.888], [7.335, 9.308, 21.724], [5.584, 6.547, 23.488], [8.208, 1.227, 16.113], [0.331, 2.593, 23.112], [2.31, 4.293, 12.565], [5.584, 10.425, 22.005], [0.335, 6.592, 21.536], [9.081, 8.992, 23.546], [2.081, 10.428, 22.011], [5.58, 3.739, 23.535], [7.565, 6.411, 19.279], [9.913, 2.12, 16.11], [4.379, 9.797, 16.398], [8.665, 7.806, 18.33], [2.081, 1.301, 23.479], [9.081, 10.429, 22.012], [7.311, 1.138, 19.366], [2.086, 5.182, 22.012], [1.828, 5.684, 15.341], [9.079, 1.298, 23.485], [0.703, 0.012, 17.597], [5.653, 2.641, 19.606], [3.073, 9.226, 13.593], [4.048, 9.583, 18.664], [7.71, 10.304, 17.627], [3.744, 2.949, 13.002], [5.107, 7.663, 16.19], [3.015, 5.927, 13.581], [2.379, 9.277, 11.194], [4.355, 4.506, 14.102], [3.797, 4.153, 18.345], [1.62, 2.659, 19.444], [0.872, 0.173, 11.29], [8.44, 8.861, 14.064], [7.311, 8.235, 15.958], [3.517, 4.383, 16.204], [2.398, 2.816, 15.676], [9.543, 9.872, 11.997], [7.166, 2.57, 14.701], [3.716, 1.22, 17.958]]}, "structure_after_r2SCAN": {"cell_angstrom": [10.5, 10.5, 29.0], "elements": "O Si O Si O O Si Si O Si O Si O O O O Si O O O O Si Si O O O Si O O O O O Si O O O O Si O O O O Si O O Si Si Si O O O Si O O Si O O O O O O Si Si O O O O O Si Si Si Si O O O O O Hf O Hf O Hf O O O O Hf O O O Hf O O O Hf Hf O O O O O Hf O O O Hf O O O O O Hf Hf Hf Hf Hf Hf O O Hf O O O O Hf Hf O Hf O O Hf O Hf O O O O Hf Hf Hf O O O O Dy Dy O Mg Dy Mg O O O O Mg Dy O Mg O O O O", "tags": "110001111000001110101000011001101010100010010100000011001001111111111100121211121111221212211211111221221222122112122122212212122222111122121211111111111111111111", "positions_angstrom": [[1.176, 8.124, 16.055], [6.518, 3.728, 10.915], [5.775, 4.204, 5.715], [0.482, 7.724, 6.358], [7.397, 4.171, 7.725], [2.523, 3.606, 10.102], [0.855, 9.74, 15.908], [6.132, 8.408, 11.205], [6.06, 3.126, 12.356], [7.151, 4.893, 6.278], [1.87, 5.605, 8.594], [2.647, 4.184, 8.604], [4.549, 8.046, 6.616], [10.038, 4.964, 7.59], [6.797, 2.593, 9.782], [5.282, 4.654, 10.353], [5.041, 6.218, 10.06], [0.224, 9.252, 5.814], [7.391, 7.942, 10.193], [6.677, 8.81, 7.729], [8.036, 1.418, 12.022], [1.114, 0.074, 6.266], [10.056, 5.0, 5.958], [2.691, 8.866, 8.519], [0.391, 0.531, 7.635], [-0.05, 3.75, 11.078], [1.511, 3.354, 11.385], [0.072, 7.45, 7.934], [1.223, 1.496, 5.485], [9.996, 6.024, 9.984], [9.839, 6.805, 14.74], [8.544, 4.627, 5.454], [3.321, 8.537, 10.027], [0.797, 4.043, 5.478], [9.788, 4.172, 14.262], [3.434, 2.932, 5.769], [7.33, 10.372, 10.111], [5.918, 7.465, 7.247], [4.088, 4.281, 7.868], [10.306, 6.548, 5.476], [2.097, -0.167, 14.974], [8.363, 1.619, 7.82], [0.286, 5.98, 8.614], [1.706, 1.802, 11.863], [2.669, 10.062, 6.32], [7.711, 8.53, 17.33], [9.507, 0.617, 8.442], [7.537, 9.067, 9.075], [5.611, 6.534, 8.539], [2.092, 7.518, 6.306], [8.942, 9.605, 8.547], [4.738, 3.371, 6.672], [7.901, 4.57, 10.94], [9.819, 0.957, 10.022], [7.131, 2.637, 8.209], [1.788, 3.089, 7.732], [9.437, 5.976, 12.417], [5.706, 2.26, 7.442], [6.842, 6.506, 6.31], [9.884, 9.875, 15.198], [4.446, 0.968, 13.702], [8.63, 0.32, 11.062], [1.005, 6.984, 14.916], [6.511, 9.268, 12.501], [5.644, 6.878, 11.447], [1.615, 7.56, 13.524], [4.88, 9.069, 10.31], [3.53, 6.893, 10.126], [9.086, 5.547, 13.95], [9.437, 5.021, 11.117], [1.808, 2.898, 6.094], [3.081, 8.616, 6.954], [9.381, 5.112, 19.706], [2.343, 8.787, 23.318], [5.164, 2.65, 15.996], [5.843, 8.785, 23.314], [5.899, 5.301, 19.56], [0.46, 3.957, 19.105], [7.426, -0.027, 14.533], [4.094, 2.388, 22.88], [2.19, 5.092, 19.716], [3.854, 2.039, 19.402], [4.23, 7.318, 14.092], [6.326, 8.013, 18.065], [4.096, 3.857, 21.49], [7.595, 3.856, 21.498], [6.157, 3.66, 17.722], [2.352, 6.344, 23.263], [5.443, 5.158, 16.176], [0.593, 3.86, 21.502], [7.593, 2.383, 22.885], [9.294, -0.091, 19.7], [2.517, -0.115, 19.682], [9.343, 6.343, 23.27], [3.949, 5.746, 19.138], [0.604, 0.74, 19.162], [7.497, 2.118, 17.418], [3.838, 7.207, 17.894], [0.716, 4.306, 17.231], [2.347, 3.536, 23.31], [7.597, 1.131, 21.299], [6.503, 1.12, 13.231], [4.102, 6.385, 21.304], [0.586, 1.134, 21.304], [9.82, 2.313, 18.968], [5.846, 4.974, 21.786], [0.591, 9.106, 21.505], [7.596, 6.384, 21.308], [7.486, 5.563, 14.138], [4.092, 9.105, 21.498], [9.341, 3.534, 23.318], [6.109, 4.106, 14.501], [0.694, 3.528, 15.485], [4.095, 7.636, 22.891], [3.857, 0.971, 15.766], [0.593, 7.639, 22.898], [9.343, 4.975, 21.794], [5.925, -0.155, 19.614], [5.844, 1.091, 23.25], [7.593, 7.636, 22.894], [4.092, 1.13, 21.299], [7.652, 4.931, 17.626], [7.595, 9.103, 21.5], [5.845, 6.341, 23.264], [8.392, 1.122, 15.901], [0.592, 2.387, 22.888], [2.083, 4.224, 12.602], [5.844, 10.219, 21.781], [0.595, 6.386, 21.313], [9.341, 8.787, 23.322], [2.342, 10.223, 21.787], [5.841, 3.533, 23.311], [7.825, 6.204, 19.066], [10.115, 1.971, 15.831], [4.488, 9.566, 16.116], [8.817, 7.662, 18.117], [2.342, 1.095, 23.255], [9.342, 10.223, 21.788], [7.567, 0.974, 19.156], [2.346, 4.976, 21.788], [1.788, 5.567, 15.154], [9.339, 1.092, 23.261], [0.892, -0.07, 17.352], [5.904, 2.487, 19.37], [3.233, 9.042, 13.501], [4.295, 9.367, 18.449], [7.903, 10.163, 17.416], [3.216, 2.678, 13.304], [5.297, 7.393, 15.989], [3.01, 5.782, 13.484], [2.423, 9.237, 11.186], [4.245, 4.29, 13.985], [4.028, 3.933, 18.145], [1.899, 2.448, 19.283], [0.897, 0.08, 11.311], [8.531, 8.743, 13.906], [7.443, 8.098, 15.768], [3.675, 4.127, 16.05], [2.517, 2.615, 15.28], [9.55, 9.776, 11.903], [7.296, 2.427, 14.585], [3.931, 1.002, 17.762]]}, "notes_on_the_results": {"known_limit": "Where our DFT code holds a lanthanide's 4f shell in the core, it uses pslibrary's PAW files with an added f projector. That projector was set by agreement with VASP, so a repeat in VASP isn't wholly independent. "}, "run_times": ["melt and quench of 2 cells with the learned potential PET-MAD, 64 runs (162 atoms): 2,444 to 7,464 s each on 4 vCPUs (AMD EPYC, Intel Xeon).", "r²SCAN relaxation in our DFT code, 128 runs (162 atoms): 111 to 1,557 s each on 16 vCPUs (AMD EPYC, Intel Xeon).", "HSE06 single point in our DFT code, 4 runs (162 atoms): 434 to 1,188 s each on 16 vCPUs (AMD EPYC, Intel Xeon)."]}